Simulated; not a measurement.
{"material": "Al0.67Sc0.33N with Gd on 16.7% of the cation sites, stress-free", "series": ["Wurtzites with 8 Gd on cation sites, in a cell of 48 formula units, stress-free: the host changes", "Al0.67Sc0.33N with 8 X on cation sites, in a cell of 48 formula units, stress-free: the element X changes", "Al0.67Sc0.33N with n Gd on cation sites, in a cell of 48 formula units, stress-free: the number n changes"], "method": "Plane-wave PAW DFT in our DFT code, with static nuclei, in a neutral periodic cell of 48 formula units, Al24Sc16Gd8N48. Structures were searched with the learned potential PET-MAD, which also proposed the steps, and relaxed on r²SCAN+rVV10's forces at the k-point (¼, ¼, ¼). Values in r²SCAN, PBEsol and LDA are each relaxed again in that functional, on its own lattice, and HSE06's are single points on the r²SCAN+rVV10 structures. Energies, gaps and charges are taken on four k-points that include Γ, after a search for lower electronic states, which also tries spin in the main method, and in the others if the gap is narrow. A gap is between the last filled and the first empty level there, a defect's included. The smooth cutoff is centred at 570 eV, or 510 eV in HSE06. The cell's size and c/a are free, and it keeps its hexagonal shape. The cations are in one fixed quasi-random arrangement. The 4f shell of Gd is held in the core. Coordinations are Hoppe's effective ones, with their weighted bond lengths. The dopants' and vacancies' sites aren't searched again in the reversed state, so it can differ in energy. Uniform reversal is a climbing elastic band on which the columns of atoms along c are held in step. The atoms are otherwise free. A barrier is its top over the starting state. That top wasn't tested for a second unstable direction, so a lower way may lie beside it. The polarisation is half the charge that a reversal moves along c, by Berry phases. Those phases, and the images' and the reversed state's energies, are at (¼, ¼, ¼). The steepest slope is the field along c at which the band's own path would run downhill throughout. Nothing is relaxed in a field, so it only estimates the intrinsic coercive field. Real films switch by nuclei and moving walls, at lower fields. The free path holds no atoms, and its barrier depends on the cell's size. It was searched with PET-MAD, on which its way between the saddles rests. The other methods have only the saddle that is highest in the main one.", "known_errors": ["The checks against measurements give mean differences, for r²SCAN+rVV10 unless another method is named. Our marks were set beforehand. A value's is in brackets, and changes between compositions or stresses have to be within 50% of their size, with 80% going the right way.", "The polarisation, against the remanent one of AlScN, AlBN, AlYN, AlGdN, GaScN and ZnMgO films: 7% off on 15 values (mark 10%); the changes are 37% off; 6 of 6 go the right way. This met our marks.", "The steepest slope of a uniform reversal's energy against its polarisation, in stress-free cells, against alloy films' coercive fields: 4.0 times as large on 9 values (mark 50%). This missed our marks. In clamped AlScN it's 6 times. Films switch by nuclei and moving walls.", "That slope's relative changes, against those of coercive fields: the changes are 39% off; 12 of 14 go the right way. This met our marks.", "Barriers have no measured values. Other dopants weren't checked, nor the effects of vacancies.", "VASP's r²SCAN+rVV10 differs by 1% on 6 barriers (of 228 meV per formula unit on average).", "In undoped crystals, on 24 barriers (of 409 meV per formula unit on average), the differences from the RPA are 3% for r²SCAN+rVV10, 4% for r²SCAN, 8% for PBEsol, 4% for LDA and 2% for HSE06.", "The free path is searched twice, the second time harder, and the lower sound one is kept. ", "Our DFT code warns that the Berry phases' mesh is coarse, but 2×2×4 k-points changed 7 polarisations by 0.2% at most.", "Another quasi-random arrangement of the dopants changed 12 uniform barriers by 4% on average, and 19 meV per formula unit at most."], "starting_state": {"r²SCAN+rVV10": {"a_A": 3.402, "c_A": 5.062, "c_over_a": 1.488, "mean_u": 0.4048, "least_and_most_buckling_of_a_column_A": [0.24, 0.67], "volume_per_cation_site_A3": 25.36, "by_element": {"Al": {"coordination": 3.9, "bond_A": 1.921, "bader_charge_e": 2.48}, "Sc": {"coordination": 4.0, "bond_A": 2.102, "bader_charge_e": 1.88}, "Gd": {"coordination": 4.1, "bond_A": 2.26, "bader_charge_e": 1.86}, "N": {"coordination": 3.5, "bond_A": 1.994, "bader_charge_e": -2.18}}}, "gap_eV": {"r²SCAN+rVV10": 3.02, "HSE06": 3.84}}, "uniform_reversal": {"by the layered hexagonal structure": {"motion": "Each buckled layer flattens, and buckles the other way.", "barrier_meV_per_formula_unit": {"r²SCAN+rVV10": 111.9, "r²SCAN": 120.3, "PBEsol": 79.5, "LDA": 75.7, "HSE06": 110.0}, "polarisation_uC_per_cm2": {"r²SCAN+rVV10": 93.2, "r²SCAN": 94.3, "PBEsol": 90.4, "LDA": 89.7}, "steepest_slope_as_a_field_there_and_back_MV_per_cm": {"r²SCAN+rVV10": [13.2, 14.0], "r²SCAN": [14.0, 14.8], "PBEsol": [9.7, 10.3], "LDA": [9.5, 10.1]}, "reversed_state's_energy_meV_per_formula_unit": {"r²SCAN+rVV10": -0.6, "r²SCAN": -0.8, "PBEsol": -0.2, "LDA": 0.2}, "r²SCAN+rVV10": {"anions'_mean_travel_against_the_cations_A": 0.967, "effective_charge_of_an_anion_over_that_travel_e": -3.05, "images": {"charge_switched_uC_per_cm2": [0.0, 5.7, 13.5, 24.3, 40.4, 64.4, 95.3, 124.6, 147.0, 162.7, 173.3, 180.9, 186.4], "energy_meV_per_formula_unit": [0.0, 4.8, 19.0, 41.5, 70.0, 97.9, 110.7, 98.6, 71.6, 42.3, 18.8, 4.2, -0.6], "largest_force_left_eV_per_A": 0.08}}, "top": {"r²SCAN+rVV10": {"a_A": 3.543, "c_A": 4.521, "c_over_a": 1.276, "mean_u": 0.5021, "least_and_most_buckling_of_a_column_A": [-0.02, 0.01], "volume_per_cation_site_A3": 24.57, "by_element": {"Al": {"coordination": 4.0, "bond_A": 1.976, "bader_charge_e": 2.49}, "Sc": {"coordination": 4.7, "bond_A": 2.138, "bader_charge_e": 1.88}, "Gd": {"coordination": 4.8, "bond_A": 2.284, "bader_charge_e": 1.85}, "N": {"coordination": 4.1, "bond_A": 2.057, "bader_charge_e": -2.18}}}, "gap_eV": {"r²SCAN+rVV10": 1.24, "HSE06": 1.95}}}}, "lowest_free_path_found": {"search": "PET-MAD relaxed 10 paths, towards 1 reversed state. The one that was kept, by its r²SCAN+rVV10 top, began as the route by the layered hexagonal structure, taken by single columns. It has 12 high summits in PET-MAD, of which r²SCAN+rVV10 refined 3.", "barrier_meV_per_formula_unit": {"r²SCAN+rVV10": 44.5, "r²SCAN": 42.6, "PBEsol": 42.3, "LDA": 43.0, "HSE06": 40.9}, "r²SCAN+rVV10": {"barrier_eV_per_cell": 2.14, "barrier_over_the_lowest_uniform_one": 0.4, "columns_at_the_top": {"under a fifth of the way": 14, "on their way": 1, "over four fifths of the way": 9}}, "top": {"r²SCAN+rVV10": {"a_A": 3.429, "c_A": 5.025, "c_over_a": 1.466, "mean_u": 0.4838, "least_and_most_buckling_of_a_column_A": [-0.64, 0.65], "volume_per_cation_site_A3": 25.58, "by_element": {"Al": {"coordination": 3.9, "bond_A": 1.915, "bader_charge_e": 2.48}, "Sc": {"coordination": 4.1, "bond_A": 2.11, "bader_charge_e": 1.88}, "Gd": {"coordination": 4.2, "bond_A": 2.273, "bader_charge_e": 1.88}, "N": {"coordination": 3.5, "bond_A": 1.993, "bader_charge_e": -2.18}}}, "gap_eV": {"r²SCAN+rVV10": 2.34, "HSE06": 3.09}}}, "changes": {"from": "AlN with Sc on 33.3% of the cation sites, stress-free", "the barrier to uniform reversal by the layered hexagonal structure, in meV per formula unit": {"r²SCAN+rVV10": 30.1, "r²SCAN": 29.1, "PBEsol": 26.8, "LDA": 29.7, "HSE06": 29.7, "methods_agree_on_the_sign": "yes"}, "the barrier on the lowest free path found, in meV per formula unit": {"r²SCAN+rVV10": -15.5, "r²SCAN": -15.5, "HSE06": -16.0, "methods_agree_on_the_sign": "yes"}, "the polarisation that reverses by the layered hexagonal structure, in μC/cm²": {"r²SCAN+rVV10": -17.3, "r²SCAN": -17.0, "PBEsol": -18.0, "LDA": -18.9, "methods_agree_on_the_sign": "yes"}}, "r²SCAN+rVV10_structure_at_the_top_by_the_layered_hexagonal_structure": {"cell_A": [[10.628, 0.0, 0.0], [0.0, 12.272, 0.0], [0.0, 0.0, 9.043]], "fractional_positions": {"Al": "0.0010 0.0056 0.9826; 0.1652 0.2385 0.9794; 0.9990 0.1559 0.2125; 0.9961 0.0063 0.4703; 0.9947 0.1529 0.7397; 0.1618 0.9285 0.2264; 0.0045 0.5004 0.4695; 0.0016 0.6775 0.7315; 0.1584 0.9259 0.7264; 0.3385 0.1621 0.2209; 0.4985 0.4077 0.2341; 0.5107 0.2478 0.4675; 0.3387 0.5006 0.9812; 0.4930 0.7547 0.9829; 0.4966 0.9199 0.2132; 0.4898 0.7506 0.4671; 0.4933 0.9183 0.7394; 0.8418 0.2373 0.9915; 0.6689 0.1667 0.2131; 0.8335 0.2390 0.4584; 0.6731 0.1622 0.7405; 0.8337 0.9298 0.2152; 0.6589 0.4923 0.4634; 0.8433 0.9287 0.7387", "Sc": "0.1763 0.4079 0.2194; 0.0045 0.4985 0.9807; 0.1654 0.7627 0.9717; 0.1652 0.7638 0.4814; 0.3260 0.9983 0.9801; 0.4998 0.2486 0.9845; 0.3360 0.9951 0.4722; 0.3396 0.1600 0.7302; 0.5018 0.4052 0.7126; 0.3335 0.6730 0.2219; 0.3402 0.5048 0.4674; 0.3307 0.6748 0.7281; 0.6658 0.0019 0.9775; 0.8388 0.4017 0.2308; 0.8307 0.7660 0.9750; 0.6526 0.6731 0.2254", "Gd": "0.1623 0.2364 0.4723; 0.1698 0.4165 0.7282; 0.9991 0.6736 0.2251; 0.6621 0.0084 0.4771; 0.8420 0.3981 0.7179; 0.6657 0.4936 0.9827; 0.8286 0.7576 0.4796; 0.6582 0.6714 0.7243", "N": "0.9985 0.9998 0.2201; 0.1685 0.2302 0.2116; 0.9786 0.1557 0.4682; 0.1616 0.4241 0.4666; 0.0018 0.0008 0.7353; 0.1521 0.2283 0.7423; 0.0016 0.1624 0.9876; 0.1813 0.4107 0.9852; 0.0053 0.4923 0.2223; 0.1750 0.7744 0.2268; 0.0073 0.6577 0.4879; 0.1521 0.9358 0.4748; 0.0007 0.5228 0.7296; 0.1557 0.7674 0.7269; 0.9987 0.6735 0.9697; 0.1524 0.9294 0.9803; 0.3333 0.0026 0.2249; 0.5002 0.2455 0.2251; 0.3613 0.1640 0.4739; 0.5059 0.4041 0.4677; 0.3298 0.9897 0.7293; 0.5176 0.2359 0.7285; 0.3272 0.1678 0.9787; 0.4819 0.4137 0.9818; 0.3483 0.4967 0.2281; 0.4926 0.7663 0.2181; 0.3354 0.6764 0.4746; 0.4924 0.8998 0.4737; 0.3486 0.5077 0.7242; 0.4864 0.7686 0.7352; 0.3373 0.6627 0.9786; 0.4946 0.9098 0.9817; 0.6621 0.0036 0.2175; 0.8375 0.2293 0.2213; 0.6703 0.1895 0.4661; 0.8470 0.4072 0.4637; 0.6620 0.0001 0.7392; 0.8360 0.2149 0.7320; 0.6788 0.1723 0.9891; 0.8496 0.3931 0.9842; 0.6593 0.4872 0.2407; 0.8165 0.7740 0.2194; 0.6369 0.6558 0.4630; 0.8491 0.9325 0.4789; 0.6638 0.4896 0.7082; 0.8477 0.7705 0.7381; 0.6525 0.6797 0.9838; 0.8441 0.9349 0.9779"}}, "run_times": ["one route's r²SCAN+rVV10 relaxations and elastic bands in our DFT code, with starts and steps from PET-MAD (96 atoms): 1,264 s on 8 vCPUs (AMD EPYC).", "a search for paths with PET-MAD, and its r²SCAN+rVV10 saddles in our DFT code, 2 runs (96 atoms): 1,910 to 5,111 s each on 16 vCPUs (AMD EPYC, Intel Xeon).", "r²SCAN+rVV10 single points in our DFT code, with a search for lower electronic states and Bader charges (96 atoms): 342 s on 16 vCPUs (AMD EPYC).", "the phases, bands and saddle relaxed again in r²SCAN, in our DFT code, with steps from PET-MAD (96 atoms): 473 s on 8 vCPUs (AMD EPYC).", "r²SCAN single points in our DFT code, with a search for lower electronic states (96 atoms): 151 s on 16 vCPUs (AMD EPYC).", "the phases, bands and saddle relaxed again in PBEsol, in our DFT code, with steps from PET-MAD (96 atoms): 802 s on 8 vCPUs (AMD EPYC).", "PBEsol single points in our DFT code, with a search for lower electronic states (96 atoms): 359 s on 16 vCPUs (AMD EPYC).", "the phases, bands and saddle relaxed again in LDA, in our DFT code, with steps from PET-MAD (96 atoms): 397 s on 8 vCPUs (AMD EPYC).", "LDA single points in our DFT code, with a search for lower electronic states (96 atoms): 122 s on 16 vCPUs (AMD EPYC).", "HSE06 single points in our DFT code, with a search for lower electronic states (96 atoms): 88 s on one H200.", "r²SCAN+rVV10 single points in our DFT code, with a search for lower electronic states and Berry phases (96 atoms): 394 s on 16 vCPUs (Intel Xeon).", "r²SCAN single points in our DFT code, with a search for lower electronic states and Berry phases (96 atoms): 326 s on 16 vCPUs (AMD EPYC).", "PBEsol single points in our DFT code, with a search for lower electronic states and Berry phases (96 atoms): 141 s on 16 vCPUs (AMD EPYC).", "LDA single points in our DFT code, with a search for lower electronic states and Berry phases (96 atoms): 288 s on 16 vCPUs (Intel Xeon)."]}